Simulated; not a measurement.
{"formula": "Fr2K4Zn2O5", "space_group": "C2/m", "property": "relaxed structure and formation energy", "method": {"name": "r²SCAN", "program": "dft", "known_error": "On oxides and halides in our tests, it missed measured formation enthalpies by 0.07 eV per atom and volumes by 1% on average."}, "notes": ["A learned potential took the relaxation's first steps, and DFT finished it. No distortion of lower symmetry was looked for, except any that an order of spins or orbitals brings, so the crystal may be unstable against one.", "The values with spin–orbit coupling rest on a further run, with no atom moved. All the others leave it out.", "The hull is built from a list of measured and predicted phases of these elements, in the same method. Most of those were relaxed by a learned potential and then loosely by DFT, which in a few left the potential's cell as it was.", "A label such as K1 counts that element's sites, in the structure's order.", "The formation energy is relative to bcc Fr (a calculated form, as the solid has never been made), bcc K, hcp Zn and O₂ molecules.", "Our list of phases has no other structure of this formula, so none was compared.", "Nearly all the compounds of Fr from which the hull is built are copies of like elements' compounds, so a missing competing phase is likelier than usual.", "Francium has no stable isotope, so this crystal is radioactive.", "The gap of an oxide of Zn, Cd, In or tetravalent Sn in r²SCAN is often half the real one."], "values": {"formation_energy_eV_per_atom": -1.396, "energy_above_hull_meV_per_atom": 0, "band_gap_eV": 1.96, "gap_is_direct": false, "least_direct_gap_eV": 1.98, "density_g_per_cm3": 4.84, "volume_Å3_per_atom": 21.45, "magnetic_order": "none", "formation_energy_with_spin_orbit_eV_per_atom": -1.398, "band_gap_with_spin_orbit_eV": 1.96, "least_direct_gap_with_spin_orbit_eV": 1.98, "dimensions_of_bonding": 3, "is_polar": false, "nearest_neighbours_Å": {"Zn–O": 1.87, "K–O": 2.62, "Fr–O": 3.09}, "neighbours": {"Fr": "5 O (1 at 3.09, 2 at 3.19 and 2 at 3.45 Å) and 1 Zn at 3.40 Å [2 more O at 4.13 Å]", "K1": "5 O (1 at 2.65, 2 at 2.78 and 2 at 2.91 Å)", "K2": "4 O (2 at 2.62 and 2 at 2.73 Å) [KO₄, with angles of 97, 105, 112 and 141°]", "Zn": "3 O (2 at 1.87 and 1 at 1.93 Å) [ZnO₃ trigonal plane]", "O1": "2 Zn at 1.93 Å (180° apart), 2 K at 2.65 Å and 2 Fr at 3.09 Å", "O2": "1 Zn at 1.87 Å, 4 K at 2.62 to 2.91 Å and 2 Fr at 3.19 and 3.45 Å"}, "shortest_distances_of_other_pairs_Å": {"K–Zn": 3.28, "K–K": 3.46, "Fr–K": 3.66, "Fr–Fr": 3.75, "Zn–Zn": 3.86}, "lowest_mixture_of_other_formulas": [{"formula": "K2ZnO2", "space_group": "Ibam", "share_of_atoms": 0.769, "formation_energy_eV_per_atom": -1.481, "structure_is_from": "the Materials Project"}, {"formula": "Fr2O", "space_group": "R-3m", "share_of_atoms": 0.231, "formation_energy_eV_per_atom": -1.058, "structure_is_by_analogy": true}], "energy_above_that_mixture_meV_per_atom": -13}, "structure": {"cell": {"a": 7.025, "b": 11.461, "c": 6.927, "beta": 89.5}, "sites": [["Fr", "4i", 0.3261, 0, 0.2963], ["K", "4g", 0, 0.2315, 0], ["K", "4h", 0, 0.2254, 0.5], ["Zn", "4i", 0.199, 0, 0.806], ["O", "2a", 0, 0, 0], ["O", "8j", 0.2123, 0.3534, 0.2707]], "relaxed_in": "r²SCAN", "before_relaxation": {"source": "a guess, made by putting other elements into another crystal's structure, with its cell estimated from like compounds, by learned potentials and a fit to DFT's volumes", "space_group": "C2/m", "cell": {"a": 6.99, "b": 11.579, "c": 6.923, "beta": 90.07}, "sites": [["Fr", "4i", 0.331, 0, 0.297], ["K", "4g", 0, 0.2321, 0], ["K", "4h", 0, 0.2228, 0.5], ["Zn", "4i", 0.1998, 0, 0.8052], ["O", "2a", 0, 0, 0], ["O", "8j", 0.2077, 0.3544, 0.2727]]}}, "notes_on_the_results": {"notes": ["Through its 3 O, Zn shares a corner with 1 Zn (Zn–O–Zn 180°). That count leaves out Fr and K.", "The relaxed crystal is itself among the listed phases, one built by analogy with a form of Cs₂K₄Zn₂O₅.", "No moments survive from a start with parallel spins.", "The band gap is indirect, from a point near k = (0.57, 0.06, −0.19) to Γ. The least direct gap lies at Γ. Here k is in the reciprocal axes of the conventional cell."]}, "run_times": {"relaxation_and_ground_state": ["The learned potential PET-MAD, first guess at the structure, which DFT may not use (13 atoms): 10 s on 4 vCPUs (AMD EPYC).", "r²SCAN single point, 3 runs (13 atoms): from 21 s (3×3×3 k-mesh) to 71 s (32 k-points, spin-polarised) on 4 vCPUs (Intel Xeon), summing to 2.5 min.", "r²SCAN relaxation (13 atoms, 32 k-points, 7 steps): 1.8 min on 4 vCPUs (Intel Xeon).", "r²SCAN single point with band energies (13 atoms, 32 k-points, bands at 77 k-points): 11 s on 16 vCPUs (AMD EPYC).", "r²SCAN single point with band energies (13 atoms, 32 k-points, bands at 28 k-points): 30 s on 4 vCPUs (Intel Xeon).", "r²SCAN+SOC single point with band energies (13 atoms, 3×3×3 k-mesh, bands at 11 k-points): 23 s on 16 vCPUs (AMD EPYC).", "Together these used 29 vCPU-minutes."]}}